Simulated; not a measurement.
{"series": "Wet etching of In(OH)₂(H₂O)–PH₂, with 4 further water molecules", "what_changes": "the etchant", "about": "These values are gathered from the members' own records, and the series may have further members that aren't given here. A pair of members is compared in the methods that have both. The methods disagree on it if two put it in opposite orders, each by more than any stated margin, and it's otherwise too close to tell if one is within that margin. Signs are counted likewise. A percentage is null where the mean size is within the margin. Agreement between methods doesn't show that they're right.", "quantities": [{"quantity": "the free-energy barrier at 25 °C, in kJ/mol, as the largest rise from the separate reactants, their complex or an intermediate", "methods_and_checks": ["Each cluster is a free molecule, whose name gives the bond that breaks after a dash, or as atoms 1 and 2 of its SMILES, and one step's rate isn't a film's etch rate. The functionals' values are def2-TZVPD single points by PySCF 2.15.1, in SMD water unless another continuum is named, on B3LYP-D4's structures, which a learned potential proposed, and with B3LYP-D4's vibrations. Any CCSD(T) is Psi4 1.11's DLPNO, with MP2's correction to the basis limit and ωB97M-V's solvation. The separate reactants are the cluster alone, and the etchant with its waters, each at 1 mol/L but for water, which is pure. Every method's barrier is along the path whose top is the lowest found by ωB97M-V, though it may start from a minimum beside that path, and every method's highest free energy is on that same path, which needn't be the lowest by the other methods. These calculations missed their check against measurements. ωB97M-V's barriers are 13 kJ/mol (17%) off on average for molecules in water, and order 49 of 53 clearly different pairs rightly, but its differences are about as far off as the measured ones are large. Against films' etch rates it's 27 kJ/mol (30%) off for Si, Ge and their compounds, and 44 (54%) too low for metals' oxides. It orders only 24 of 35 clear pairs of films rightly, and wrongly makes nitride faster than silica in dilute HF, and Ge slower than Si in H₂O₂.", "A metal starts with at most four neighbours here, fewer than it has in many solids, and so may react far more easily than its film. Its levels include its uptake of water, which is taken to be fast, so they aren't like for like with a nonmetal's. It can take up only the case's own few waters, which it shares with any second metal, so it may still have too few.", {"for": ["OH⁻", "H₃O⁺ (hydrolysis)"], "about": "Water's own path also runs in such a bath, so a barrier above water's doesn't mean that this etchant slows the step."}, {"for": ["H₂O₂, as an oxidant"], "about": "In our oxidations by peroxides, ωB97M-V is on average 14 kJ/mol (about 12% of the barrier) above CCSD(T) at 100 highest saddles whose O–O is over 1.7 Å, by up to 49, but on average level with it at 292 shorter ones. So a barrier with a long O–O is probably too high, and its choice between two mechanisms with unlike O–O lengths is unreliable."}, {"for": ["H₂O₂, as an oxidant"], "about": "The products' complex is the lowest oxidised form that was found, which may lie further steps beyond the last saddle."}], "members": [{"member": "water", "note": "Hydrolysis.", "ωB97M-V": 99.7, "PBE0-D3(BJ)": 80.6, "r²SCAN-D4": 84.0, "LC-ωPBE-D3(BJ)": 80.5, "ωB97M-V in C-PCM": 109.1}, {"member": "OH⁻", "note": "Hydrolysis.", "ωB97M-V": 100.1, "PBE0-D3(BJ)": 108.1, "r²SCAN-D4": 97.8, "LC-ωPBE-D3(BJ)": 102.2, "ωB97M-V in C-PCM": 103.2}, {"member": "H₃O⁺ (hydrolysis)", "note": "Hydrolysis.", "ωB97M-V": 95.9, "PBE0-D3(BJ)": 83.3, "r²SCAN-D4": 79.3, "LC-ωPBE-D3(BJ)": 77.9, "ωB97M-V in C-PCM": 99.8}, {"member": "HF", "note": "Binding first.", "ωB97M-V": 83.2, "PBE0-D3(BJ)": 75.5, "r²SCAN-D4": 71.1, "LC-ωPBE-D3(BJ)": 65.6, "ωB97M-V in C-PCM": 94.8}, {"member": "H₂O₂, as an oxidant", "note": "Oxidation in several steps. Its record lists a doubt.", "ωB97M-V": 117.6, "PBE0-D3(BJ)": 97.3, "r²SCAN-D4": 68.2, "LC-ωPBE-D3(BJ)": 135.7, "ωB97M-V in C-PCM": 121.8}], "agreement": {"margin": 4.0, "all methods": {"on_each_member's_sign": {"agree": 5, "disagree": 0}, "on_each_pair's_order": {"agree": 3, "disagree": 4, "too_close_to_tell": 3}}, "PBE0-D3(BJ) against ωB97M-V": {"on_each_member's_sign": {"agree": 5, "disagree": 0}, "on_each_pair's_order": {"agree": 7, "disagree": 1, "too_close_to_tell": 2}, "mean_difference": -10.3, "mean_absolute_difference_as_percent_of_the_mean_size": 13.6, "mean_absolute_difference_in_changes_between_members_as_percent_of_their_mean_size": 93.2}, "r²SCAN-D4 against ωB97M-V": {"on_each_member's_sign": {"agree": 5, "disagree": 0}, "on_each_pair's_order": {"agree": 4, "disagree": 3, "too_close_to_tell": 3}, "mean_difference": -19.2, "mean_absolute_difference_as_percent_of_the_mean_size": 19.4, "mean_absolute_difference_in_changes_between_members_as_percent_of_their_mean_size": 135.2}, "LC-ωPBE-D3(BJ) against ωB97M-V": {"on_each_member's_sign": {"agree": 5, "disagree": 0}, "on_each_pair's_order": {"agree": 8, "disagree": 0, "too_close_to_tell": 2}, "mean_difference": -6.92, "mean_absolute_difference_as_percent_of_the_mean_size": 15.1, "mean_absolute_difference_in_changes_between_members_as_percent_of_their_mean_size": 129.7}, "ωB97M-V in C-PCM against ωB97M-V": {"on_each_member's_sign": {"agree": 5, "disagree": 0}, "on_each_pair's_order": {"agree": 7, "disagree": 0, "too_close_to_tell": 3}, "mean_difference": 6.44, "mean_absolute_difference_as_percent_of_the_mean_size": 6.5, "mean_absolute_difference_in_changes_between_members_as_percent_of_their_mean_size": 30.8}}}, {"quantity": "the path's highest free energy above the separate reactants at 25 °C, in kJ/mol", "methods_and_checks": ["Each cluster is a free molecule, whose name gives the bond that breaks after a dash, or as atoms 1 and 2 of its SMILES, and one step's rate isn't a film's etch rate. The functionals' values are def2-TZVPD single points by PySCF 2.15.1, in SMD water unless another continuum is named, on B3LYP-D4's structures, which a learned potential proposed, and with B3LYP-D4's vibrations. Any CCSD(T) is Psi4 1.11's DLPNO, with MP2's correction to the basis limit and ωB97M-V's solvation. The separate reactants are the cluster alone, and the etchant with its waters, each at 1 mol/L but for water, which is pure. Every method's barrier is along the path whose top is the lowest found by ωB97M-V, though it may start from a minimum beside that path, and every method's highest free energy is on that same path, which needn't be the lowest by the other methods. These calculations missed their check against measurements. ωB97M-V's barriers are 13 kJ/mol (17%) off on average for molecules in water, and order 49 of 53 clearly different pairs rightly, but its differences are about as far off as the measured ones are large. Against films' etch rates it's 27 kJ/mol (30%) off for Si, Ge and their compounds, and 44 (54%) too low for metals' oxides. It orders only 24 of 35 clear pairs of films rightly, and wrongly makes nitride faster than silica in dilute HF, and Ge slower than Si in H₂O₂.", "A metal starts with at most four neighbours here, fewer than it has in many solids, and so may react far more easily than its film. Its levels include its uptake of water, which is taken to be fast, so they aren't like for like with a nonmetal's. It can take up only the case's own few waters, which it shares with any second metal, so it may still have too few.", {"for": ["OH⁻", "H₃O⁺ (hydrolysis)"], "about": "Water's own path also runs in such a bath, so a barrier above water's doesn't mean that this etchant slows the step."}, {"for": ["H₂O₂, as an oxidant"], "about": "In our oxidations by peroxides, ωB97M-V is on average 14 kJ/mol (about 12% of the barrier) above CCSD(T) at 100 highest saddles whose O–O is over 1.7 Å, by up to 49, but on average level with it at 292 shorter ones. So a barrier with a long O–O is probably too high, and its choice between two mechanisms with unlike O–O lengths is unreliable."}, {"for": ["H₂O₂, as an oxidant"], "about": "The products' complex is the lowest oxidised form that was found, which may lie further steps beyond the last saddle."}], "members": [{"member": "water", "ωB97M-V": 90.0, "PBE0-D3(BJ)": 69.4, "r²SCAN-D4": 62.4, "LC-ωPBE-D3(BJ)": 73.6, "ωB97M-V in C-PCM": 85.4}, {"member": "OH⁻", "ωB97M-V": 66.8, "PBE0-D3(BJ)": 69.3, "r²SCAN-D4": 56.8, "LC-ωPBE-D3(BJ)": 74.1, "ωB97M-V in C-PCM": 42.0}, {"member": "H₃O⁺ (hydrolysis)", "ωB97M-V": 48.0, "PBE0-D3(BJ)": 36.0, "r²SCAN-D4": 28.2, "LC-ωPBE-D3(BJ)": 35.6, "ωB97M-V in C-PCM": 35.3}, {"member": "HF", "ωB97M-V": 44.4, "PBE0-D3(BJ)": 40.3, "r²SCAN-D4": 25.8, "LC-ωPBE-D3(BJ)": 31.4, "ωB97M-V in C-PCM": 41.7}, {"member": "H₂O₂, as an oxidant", "ωB97M-V": 102.3, "PBE0-D3(BJ)": 78.5, "r²SCAN-D4": 40.3, "LC-ωPBE-D3(BJ)": 118.8, "ωB97M-V in C-PCM": 90.5}], "agreement": {"margin": 4.0, "all methods": {"on_each_member's_sign": {"agree": 5, "disagree": 0}, "on_each_pair's_order": {"agree": 5, "disagree": 3, "too_close_to_tell": 2}}, "PBE0-D3(BJ) against ωB97M-V": {"on_each_member's_sign": {"agree": 5, "disagree": 0}, "on_each_pair's_order": {"agree": 8, "disagree": 0, "too_close_to_tell": 2}, "mean_difference": -11.6, "mean_absolute_difference_as_percent_of_the_mean_size": 17.9, "mean_absolute_difference_in_changes_between_members_as_percent_of_their_mean_size": 43.8}, "r²SCAN-D4 against ωB97M-V": {"on_each_member's_sign": {"agree": 5, "disagree": 0}, "on_each_pair's_order": {"agree": 7, "disagree": 2, "too_close_to_tell": 1}, "mean_difference": -27.6, "mean_absolute_difference_as_percent_of_the_mean_size": 39.3, "mean_absolute_difference_in_changes_between_members_as_percent_of_their_mean_size": 71.6}, "LC-ωPBE-D3(BJ) against ωB97M-V": {"on_each_member's_sign": {"agree": 5, "disagree": 0}, "on_each_pair's_order": {"agree": 8, "disagree": 0, "too_close_to_tell": 2}, "mean_difference": -3.6, "mean_absolute_difference_as_percent_of_the_mean_size": 18.7, "mean_absolute_difference_in_changes_between_members_as_percent_of_their_mean_size": 54.6}, "ωB97M-V in C-PCM against ωB97M-V": {"on_each_member's_sign": {"agree": 5, "disagree": 0}, "on_each_pair's_order": {"agree": 8, "disagree": 0, "too_close_to_tell": 2}, "mean_difference": -11.3, "mean_absolute_difference_as_percent_of_the_mean_size": 16.1, "mean_absolute_difference_in_changes_between_members_as_percent_of_their_mean_size": 33.1}}}, {"quantity": "the free energy of the whole reaction with the neutral reagent, between separate molecules with no explicit water at 25 °C, in kJ/mol", "methods_and_checks": ["Each cluster is a free molecule, whose name gives the bond that breaks after a dash, or as atoms 1 and 2 of its SMILES, and one step's rate isn't a film's etch rate. The functionals' values are def2-TZVPD single points by PySCF 2.15.1, in SMD water unless another continuum is named, on B3LYP-D4's structures, which a learned potential proposed, and with B3LYP-D4's vibrations. Any CCSD(T) is Psi4 1.11's DLPNO, with MP2's correction to the basis limit and ωB97M-V's solvation. The separate reactants are the cluster alone, and the etchant with its waters, each at 1 mol/L but for water, which is pure.", "Against eight measured equilibria, ωB97M-V's net reactions are 28 kJ/mol (109%) too favourable for the four in which HF replaces a borate's OH, and 6 (47%) off on average for the rest.", {"for": ["HF"], "about": "Against the NBS tables (Wagman et al., J. Phys. Chem. Ref. Data 11, Suppl. 2, 1982), ωB97M-V in SMD hydrates a lone HF 14 kJ/mol (43%) too weakly, and a water 4 kJ/mol (16%) too strongly, which by itself makes the side with HF too high."}], "members": [{"member": "water", "ωB97M-V": 22.1, "PBE0-D3(BJ)": 33.1, "r²SCAN-D4": 24.9, "LC-ωPBE-D3(BJ)": 20.2, "CCSD(T)": 21.9, "ωB97M-V in C-PCM": 24.3}, {"member": "HF", "ωB97M-V": -19.4, "PBE0-D3(BJ)": -7.4, "r²SCAN-D4": -18.3, "LC-ωPBE-D3(BJ)": -23.5, "CCSD(T)": -17.1, "ωB97M-V in C-PCM": -15.3}, {"member": "H₂O₂, as an oxidant", "ωB97M-V": -296.6, "PBE0-D3(BJ)": -282.3, "r²SCAN-D4": -287.9, "LC-ωPBE-D3(BJ)": -300.1, "CCSD(T)": -305.8, "ωB97M-V in C-PCM": -290.0}], "agreement": {"margin": 4.0, "all methods": {"on_each_member's_sign": {"agree": 3, "disagree": 0}, "on_each_pair's_order": {"agree": 3, "disagree": 0}}, "PBE0-D3(BJ) against ωB97M-V": {"on_each_member's_sign": {"agree": 3, "disagree": 0}, "on_each_pair's_order": {"agree": 3, "disagree": 0}, "mean_difference": 12.4, "mean_absolute_difference_as_percent_of_the_mean_size": 11.0, "mean_absolute_difference_in_changes_between_members_as_percent_of_their_mean_size": 1.0}, "r²SCAN-D4 against ωB97M-V": {"on_each_member's_sign": {"agree": 3, "disagree": 0}, "on_each_pair's_order": {"agree": 3, "disagree": 0}, "mean_difference": 4.2, "mean_absolute_difference_as_percent_of_the_mean_size": 3.7, "mean_absolute_difference_in_changes_between_members_as_percent_of_their_mean_size": 2.4}, "LC-ωPBE-D3(BJ) against ωB97M-V": {"on_each_member's_sign": {"agree": 3, "disagree": 0}, "on_each_pair's_order": {"agree": 3, "disagree": 0}, "mean_difference": -3.17, "mean_absolute_difference_as_percent_of_the_mean_size": 2.8, "mean_absolute_difference_in_changes_between_members_as_percent_of_their_mean_size": 0.7}, "CCSD(T) against ωB97M-V": {"on_each_member's_sign": {"agree": 3, "disagree": 0}, "on_each_pair's_order": {"agree": 3, "disagree": 0}, "mean_difference": -2.37, "mean_absolute_difference_as_percent_of_the_mean_size": 3.5, "mean_absolute_difference_in_changes_between_members_as_percent_of_their_mean_size": 3.6}, "ωB97M-V in C-PCM against ωB97M-V": {"on_each_member's_sign": {"agree": 3, "disagree": 0}, "on_each_pair's_order": {"agree": 3, "disagree": 0}, "mean_difference": 4.3, "mean_absolute_difference_as_percent_of_the_mean_size": 3.8, "mean_absolute_difference_in_changes_between_members_as_percent_of_their_mean_size": 1.4}}}]}